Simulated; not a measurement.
{"formula": "Sc3Pt3Al8", "space_group": "C2/m", "property": "Bader charges", "method": {"name": "r²SCAN, with Bader's analysis of the density", "program": "our DFT code", "known_error": "In our tests on over 100 crystals, our DFT code's and VASP's mean charges of an element differed by 0.01 e in the median, and by about 0.3 e at most, in perchlorates, where our DFT code's match a calculation with all the electrons."}, "notes": ["Sites are numbered by element in the order of the structure's list, and are given only where an element's atoms differ by 0.05 e or more.", "A Bader charge is not an oxidation state: in a salt it's usually smaller, and in an alloy it also counts how the atoms share the space.", "Our own script averages the atoms' charges, and gives any maximum of the density on a bond between two like atoms of a non-metal or metalloid to those atoms.", "Electrons between the atoms, as in an electride, count as an atom's unless the density has a maximum there.", "The values leave out spin–orbit coupling."], "structure": {"cell": {"a": 14.98, "b": 4.252, "c": 9.404, "beta": 127.99}, "sites": [["Sc", "2a", 0, 0, 0], ["Sc", "4i", 0.2808, 0, 0.284], ["Pt", "2c", 0, 0, 0.5], ["Pt", "4i", 0.364, 0, 0.0031], ["Al", "4i", 0.1456, 0, 0.4359], ["Al", "4i", 0.1548, 0, 0.8701], ["Al", "4i", 0.3615, 0, 0.7372], ["Al", "4i", 0.4967, 0, 0.341]], "relaxed_in": "r²SCAN", "starting_structure": "a calculated one from the Alexandria database"}, "values": {"mean_charges_e": {"Sc": 1.53, "Pt": -3.83, "Al": 0.86}, "charges_of_unlike_sites_e": {"Sc1": 1.59, "Sc2": 1.5, "Pt1": -4.15, "Pt2": -3.68, "Al1": 0.15, "Al2": 1.76, "Al3": 0.14, "Al4": 1.4}, "mean_basin_volumes_Å3": {"Sc": 11.6, "Pt": 34.6, "Al": 12.2}}, "ground_state": {"method": "r²SCAN", "program": "our DFT code", "energy_above_hull_meV_per_atom": 71, "magnetic_order": "none"}, "run_times": {"this_property": ["Our DFT code, r²SCAN single point with Bader charges (14 atoms, 432 k-points): 22 s on 16 vCPUs (AMD EPYC)."]}}